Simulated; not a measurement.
{"formula": "BaFe2(P2O7)2", "space_group": "C2/c", "property": "electronic permittivity and Born charges", "method": {"name": "HSE06 perturbation theory, with the ions held, on the structure from r²SCAN+U (U = 2.5 eV on Fe), in its magnetic order", "program": "dft", "known_error": "In our tests of HSE06 on 15 magnetic insulators, beside four in which it gave no value or didn't finish, the electronic permittivity was typically 6% from the measured one, and no crystal's mean error was much over 10%, except in two compounds of Eu, whose values were 20 and 51% too high."}, "notes": ["The indices and the reflectance, at normal incidence, hold well below the gap and above the vibrations, and the polarisability is by Clausius and Mossotti's relation. A single permittivity is a mean over directions, and the single index and the reflectance follow from the mean electronic permittivity. The principal indices are listed lowest first, and the birefringence is their spread.", "Tensors have x along a and y in the plane of a and b, and a Born tensor is that of the atom at its site's listed position, with a row for each direction of the field. An element's sites are numbered in the structure's order.", "The structure's stability wasn't tested in HSE06.", "The remaining notes are on the crystal's structure and ground state.", "A real form can lie above another if it is made at high pressure or temperature. DFT can also misrank two forms, as r²SCAN puts rutile above anatase, and hcp Co above bcc.", "In our tests on oxides, the gap in r²SCAN with a U missed measured ones by 0.5 eV on average, and was about as often too wide as too narrow.", "r²SCAN+U can choose the wrong magnetic order, or give one to a crystal that really has none."], "caution": "The crystal's structure or ground state is in some doubt; see the notes after the results.", "values": {"electronic_permittivity": 3.07, "refractive_index": 1.75, "principal_refractive_indices": [1.74, 1.747, 1.769], "birefringence": 0.029, "reflectance_below_the_gap": 0.075, "electronic_polarisability_Å3_per_formula_unit": 25.7, "electronic_permittivity_tensor": [[3.1, 0, -0.04], [0, 3.03, 0], [-0.04, 0, 3.08]], "born_charges_e": [{"site": "Ba", "mean": 2.73, "tensor": [[2.9, -0.07, 0.12], [-0.02, 2.91, -0.1], [0.01, -0.05, 2.4]]}, {"site": "Fe1", "mean": 4.17, "tensor": [[4.39, 0.34, 0.19], [0.09, 4.33, -0.58], [-0.25, 0.45, 3.8]]}, {"site": "Fe2", "mean": 3.87, "tensor": [[3.73, 0, -0.61], [0, 3.49, 0], [-0.09, 0, 4.39]]}, {"site": "P1", "mean": 3.92, "tensor": [[3.47, 0.05, 0.23], [0.62, 4.21, -0.44], [-0.24, 0.53, 4.08]]}, {"site": "P2", "mean": 3.92, "tensor": [[4.47, -0.01, -0.19], [0.2, 3.1, -0.11], [0.31, -0.07, 4.18]]}, {"site": "O1", "mean": -1.98, "tensor": [[-1.34, -0.32, -0.07], [-0.42, -3.39, -0.12], [0.02, -0.26, -1.22]]}, {"site": "O2", "mean": -1.84, "tensor": [[-1.72, -0.31, 0.19], [-0.23, -2.05, 0.57], [0.32, 0.91, -1.75]]}, {"site": "O3", "mean": -1.85, "tensor": [[-1.05, 0, 0.14], [-0.05, -1.58, 0.97], [0.21, 0.69, -2.92]]}, {"site": "O4", "mean": -1.92, "tensor": [[-1.75, -0.13, -0.8], [-0.21, -1.24, 0.1], [-0.85, 0.12, -2.78]]}, {"site": "O5", "mean": -1.96, "tensor": [[-2.67, -0.16, 1.13], [-0.23, -1.26, 0.34], [0.96, 0.36, -1.95]]}, {"site": "O6", "mean": -1.81, "tensor": [[-2.76, -0.53, 0.3], [-0.35, -1.44, -0.04], [0.26, -0.01, -1.23]]}, {"site": "O7", "mean": -1.86, "tensor": [[-2.15, -0.72, -0.79], [-0.77, -1.71, -0.37], [-0.83, -0.52, -1.71]]}]}, "structure": {"cell": {"a": 10.64, "b": 10.485, "c": 9.71, "beta": 103.21}, "sites": [["Ba", "4c", 0.25, 0.25, 0], ["Fe", "4a", 0, 0, 0], ["Fe", "4e", 0, 0.4506, 0.25], ["P", "8f", 0.0596, 0.3096, 0.5571], ["P", "8f", 0.2194, 0.0436, 0.2992], ["O", "8f", 0.0217, 0.1739, 0.5848], ["O", "8f", 0.0336, 0.4014, 0.8941], ["O", "8f", 0.0654, 0.3304, 0.4051], ["O", "8f", 0.1261, 0.0821, 0.1631], ["O", "8f", 0.1556, 0.0078, 0.4176], ["O", "8f", 0.1821, 0.4421, 0.2146], ["O", "8f", 0.1999, 0.3262, 0.6589]], "relaxed_in": "r²SCAN+U (U = 2.5 eV on Fe)", "starting_structure": "a measured one from the Crystallography Open Database"}, "ground_state": {"method": "r²SCAN+U", "program": "dft", "energy_above_hull_meV_per_atom": 8, "magnetic_order": "ferrimagnetic"}, "notes_on_the_results": {"notes": ["The remaining notes are on the crystal's structure and ground state.", "The crystal lies 8 meV per atom above another structure of this formula, a measured one (COD 1562446) in space group P-1.", "Its opposed Fe moments are equal, as in an antiferromagnet, and it counts as ferrimagnetic only because no symmetry relates their sites."]}, "run_times": {"this_property": ["HSE06 single point (42 atoms, 12 k-points, spin-polarised): 65 s on 16 vCPUs (AMD EPYC).", "HSE06 DFPT permittivity and Born charges with their ground state (42 atoms, 12 k-points, further k-points of its own for the field's response, spin-polarised): 11 min on 32 vCPUs (AMD EPYC).", "Together these used 6.1 vCPU-hours."]}}